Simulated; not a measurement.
{"title": "The resistivity that dilute N adds to CuAl2", "method": "Plane-wave PAW DFT in our DFT code, at 570 eV with a Fermi–Dirac smearing of 0.1 eV. In a small cell of 96 sites, r²SCAN relaxed each defect from one or more shaken starts with no symmetry, and the lowest end was searched for lower electronic and magnetic states in each functional but LAK, which is run without spin, and only where r²SCAN finds no moment. A moment that gains under 0.01 eV is dropped. That form, and up to two within 0.2 eV of it, were then relaxed with their symmetry held in a large cell of 192 sites at the crystal's own lattice, which chose between them. The resistivity is that of a lone defect in the infinite metal, to all orders in the large cell's self-consistent potential (on 3×3×3 k-points), and is averaged over its equivalent sites and orientations. One at.% is one defect for each 100 of the crystal's atoms. PBEsol, RPBE and LAK take the same structure, scaled to their own volume of the crystal. It's the cold, dilute limit, with no phonons, clusters or Kondo effect, and with no spin–orbit coupling unless that is named.", "our tests": "In our r²SCAN tests on about ten symmetric defects in six good metals, a denser mesh or a smearing of 0.04 eV changed the resistivity by at most 2%, and a cell of half the size by at most 4% (or 5% for one very weak scatterer). On 28 impurities' places, about twice as many fresh starts of the same kinds found nothing lower by more than about 0.01 eV, but other kinds of start often did. The functionals' spread is no bound on the error. Every guest between the sites also had a separate search, which began with it in a host atom's place. That found a lower form for about one in twelve, all in compounds, and their records give that form or tell of it. About half of all the guests between the sites also had a wider search in VASP, which led to a form lower than ours for about 4% of them, so some of the rest probably have one too. Where H, B, C, N, O, F, P, S, Cl or Ar stands for a host atom, it was also searched from farther off that site. That found a lower form or pair at about one site in five, as their records say. Other guests had that search only in a few roomy hosts. About 600 of the searched sites also had a wider search in VASP, which led to a still lower form or pair at about 4% of them, so some of the rest probably have one too.", "lab check": "This method passed its lab check on elemental metals. The main method differed from the measured residual resistivities of 67 solutes and vacancies, in 12 elemental metals, by 30% on average, where our limit for passing is 35%. The 6 vacancies were off by a factor of 1.6 on average (5 too high), and the 12 solutes in cobalt by a factor of 1.6 on average (11 too low). The worst was a magnetic solute, too low by a factor of 4.9 in r²SCAN, but within a quarter in three other functionals. The main method differed from 6 less certain values, among them Ru's only two, by a factor of 2.3 on average. We found no measurement for Rh, Ir or a compound.", "host": {"formula": "CuAl2", "structure": "θ phase", "space group": "I4/mcm (140)", "a, b and c in r²SCAN, Å": [6.001, 6.001, 4.8]}, "defects": [{"defect": "N between the sites", "the added resistivity in the dilute limit, in µΩ·cm per at.%, as a mean over directions": {"r²SCAN": 10.5, "PBEsol": 9.85, "RPBE": 9.48, "LAK": 10.7}, "the methods' range, as % of their mean": 12, "that resistivity along each axis, in r²SCAN": {"a": 11.1, "c": 9.34}, "that resistivity from the small cell, in r²SCAN": {"relaxed": 10.5}, "the relaxed defect, in r²SCAN": {"nearest atoms' distances from it, Å (and those of their sites in the perfect crystal)": ["4 Al at 1.89 (1.81)"], "largest move of a host atom, Å": 0.16, "swelling of the crystal at a fixed number of sites, Å³, from the stress": 6.9}, "search": {"starts": 7, "of which ended in this form": 7}}, {"defect": "N bound to a vacancy on the Cu site", "the added resistivity in the dilute limit, in µΩ·cm per at.%, as a mean over directions": {"r²SCAN": 13.0, "PBEsol": 12.1, "RPBE": 11.6, "LAK": 13.3}, "the methods' range, as % of their mean": 14, "that resistivity along each axis, in r²SCAN": {"a": 13.5, "c": 12.0}, "that resistivity from the small cell, in r²SCAN": {"relaxed": 13.0, "with the host's atoms left on their sites": 12.7}, "the relaxed defect, in r²SCAN": {"nearest atoms' distances from it, Å (and those of their sites in the perfect crystal)": ["2 Al at 1.87 (1.72)", "2 Al at 1.91 (1.91)"], "largest move of a host atom, Å": 0.26, "distance from the site's middle, Å": 2.81, "swelling of the crystal at a fixed number of sites, Å³, from the stress": 0.5}, "search": {"starts": 6, "of which ended in this form": 3, "next lowest ends, in r²SCAN": [{"eV higher, in the small cell": 0.55, "nearest atoms": {"Al": 4}, "shortest distance, Å": 1.85}, {"eV higher, in the small cell": 1.81, "nearest atoms": {"Al": 5}, "shortest distance, Å": 1.9}]}}, {"defect": "N bound to a vacancy on the Al site", "the added resistivity in the dilute limit, in µΩ·cm per at.%, as a mean over directions": {"r²SCAN": 16.1, "PBEsol": 14.9, "RPBE": 14.5, "LAK": 16.6}, "the methods' range, as % of their mean": 14, "that resistivity along each axis, in r²SCAN": {"a": 16.4, "c": 15.5}, "that resistivity from the small cell, in r²SCAN": {"relaxed": 16.1, "with the host's atoms left on their sites": 15.9}, "the relaxed defect, in r²SCAN": {"nearest atoms' distances from it, Å (and those of their sites in the perfect crystal)": ["1 Al at 1.87 (1.71)", "2 Al at 1.89 (1.80)", "1 Al at 1.90 (1.94)"], "largest move of a host atom, Å": 0.39, "distance from the site's middle, Å": 2.98, "swelling of the crystal at a fixed number of sites, Å³, from the stress": 3.0}, "search": {"starts": 10, "of which ended in this form": 1, "next lowest ends, in r²SCAN": [{"eV higher, in the small cell": 0.45, "nearest atoms": {"Al": 4}, "shortest distance, Å": 1.88}, {"eV higher, in the small cell": 1.04, "nearest atoms": {"Al": 3, "Cu": 1}, "shortest distance, Å": 1.87}, {"eV higher, in the small cell": 1.37, "nearest atoms": {"Al": 3, "Cu": 1}, "shortest distance, Å": 1.83}]}}], "where it sits": {"about": "Each place's energy over the lowest one's, in eV, with any host atom that it replaces returned to the crystal. Vibrations are left out, and this doesn't say how much dissolves. The energies depend on the host's chemical potentials, and are given at the two outer bounds, where one of its own point defects costs nothing. A compound that forms a second phase first can stop an eV or more short of either. A functional is left out if those defects lack it, or if in it they would form by themselves. A place that is lowest at both bounds is lowest at any composition, and otherwise these don't settle it.", "at the bound that is rich in Cu": {"between the sites": {"r²SCAN": 0.0, "PBEsol": 0.0, "RPBE": 0.0}, "bound to a vacancy on the Cu site": {"r²SCAN": 1.08, "PBEsol": 1.13, "RPBE": 1.0}, "bound to a vacancy on the Al site": {"r²SCAN": 0.8, "PBEsol": 0.94, "RPBE": 0.79}}, "at the bound that is rich in Al": {"between the sites": {"r²SCAN": 0.0, "PBEsol": 0.0, "RPBE": 0.0}, "bound to a vacancy on the Cu site": {"r²SCAN": 0.19, "PBEsol": 0.24, "RPBE": 0.25}, "bound to a vacancy on the Al site": {"r²SCAN": 1.24, "PBEsol": 1.38, "RPBE": 1.17}}, "halfway between those": {"between the sites": {"r²SCAN": 0.0, "PBEsol": 0.0, "RPBE": 0.0}, "bound to a vacancy on the Cu site": {"r²SCAN": 0.64, "PBEsol": 0.68, "RPBE": 0.63}, "bound to a vacancy on the Al site": {"r²SCAN": 1.02, "PBEsol": 1.16, "RPBE": 0.98}}}, "series": ["The resistivity of N between the sites in conductors for wiring", "The resistivity of foreign atoms between the sites of CuAl2", "The resistivity of N in place of an atom in conductors for wiring", "The resistivity of foreign atoms on the Cu site of CuAl2", "The resistivity of foreign atoms on the Al site of CuAl2"], "structures, in r²SCAN": {"crystal": {"primitive vectors, Å": [[0.0, 0.0, -4.8004], [3.0007, -3.0007, -2.4002], [-3.0007, -3.0007, 2.4002]], "atoms, Å": ["Cu 0 0 -1.2001", "Cu 0 0 -3.6003", "Al 0.9557 -2.045 -2.4002", "Al -0.9557 -3.9564 -2.4002", "Al -0.9557 -2.045 0", "Al 0.9557 -3.9564 -4.8004"], "supercell, in primitive vectors": [[4, -2, 2], [2, -2, -2], [0, 2, -2]]}, "N between the sites": {"place in the crystal, Å": [0.0, -3.001, 1.2], "nearest atoms, from there": ["N 0 0 0", "Al -1.06 1.06 -1.146", "Al 1.06 1.06 1.146", "Al -1.06 -1.06 1.146", "Al 1.06 -1.06 -1.146", "Cu 0 -3.102 0", "Cu -3.102 0 0", "Cu 0 3.102 0", "Cu 3.102 0 0", "Al -2.137 -2.137 -1.248", "Al -2.137 2.137 1.248", "Al 2.137 2.137 -1.248", "Al 2.137 -2.137 1.248", "Cu 0.007 2.981 -2.384", "Cu 0.007 -2.981 2.384", "Cu -0.007 -2.981 -2.384", "Cu -2.981 -0.007 -2.384", "Cu -0.007 2.981 2.384", "Cu 2.981 -0.007 2.384", "Cu 2.981 0.007 -2.384", "Cu -2.981 0.007 2.384", "Al 0.956 0.956 -3.607", "Al -0.956 -0.956 -3.607", "Al 0.956 -0.956 3.607", "Al -0.956 0.956 3.607"]}, "N bound to a vacancy on the Cu site": {"place in the crystal, Å": [0.0, 0.0, -1.2], "nearest atoms, from there": ["Cu 0.027 0.006 -2.331", "Cu -0.027 0.006 2.331", "Al 1.108 1.835 1.148", "Al -1.108 1.835 -1.148", "Al 1.977 -0.947 1.171", "Al -1.977 -0.947 -1.171", "Al 0.951 -2.006 -1.197", "Al -0.951 -2.006 1.197", "Al 2.168 0.842 -1.296", "Al -2.168 0.842 1.296", "N 0 2.815 0", "Cu -2.981 -2.987 0", "Cu 2.981 -2.987 0", "Al -0.947 -2.027 -3.58", "Al 0.947 -2.027 3.58", "Al -0.953 2.022 3.589", "Al 0.953 2.022 -3.589", "Al -0.948 -3.946 -1.21", "Al 0.948 -3.946 1.21", "Al -3.962 0.937 -1.195", "Al 3.962 0.937 1.195", "Al -2.034 -0.971 3.598", "Al 2.034 -0.971 -3.598", "Al -2.028 0.943 -3.613", "Al 2.028 0.943 3.613", "Al 1.012 3.969 -1.138", "Al -1.012 3.969 1.138"]}, "N bound to a vacancy on the Al site": {"place in the crystal, Å": [0.956, -2.045, -2.4], "nearest atoms, from there": ["Al 0.84 0.84 -2.233", "Cu -0.991 2.069 1.182", "Cu 2.069 -0.991 1.182", "Cu -1.134 2.122 -1.208", "Cu 2.122 -1.134 -1.208", "Al -1.926 -1.926 0.016", "Al 1.024 1.024 2.311", "N 1.936 1.936 -1.185", "Al -1.898 0.007 2.389", "Al 0.007 -1.898 2.389", "Al 0.007 -1.914 -2.377", "Al -1.914 0.007 -2.377", "Al 3.054 0.946 -0.032", "Al 0.946 3.054 -0.032", "Al 1.099 -3.032 0.026", "Al -3.032 1.099 0.026", "Cu -0.955 -3.948 -1.193", "Cu -3.948 -0.955 -1.193", "Cu -0.939 2.059 -3.581", "Cu 2.059 -0.939 -3.581", "Cu -0.961 2.047 3.587", "Cu 2.047 -0.961 3.587", "Cu -0.96 -3.957 1.207", "Cu -3.957 -0.96 1.207", "Al 4.136 -1.942 0.002", "Al -1.942 4.136 0.002"]}}, "run_times": ["r²SCAN relaxation of the perfect crystal in our DFT code (6 atoms): 16 s on 8 vCPUs (AMD EPYC).", "r²SCAN relaxations from several starts, without symmetry, in our DFT code, 3 runs (96 to 97 atoms): 1,843 to 2,444 s each on 16 vCPUs (AMD EPYC).", "r²SCAN search for lower electronic states in our DFT code, 3 runs (96 to 97 atoms): 378 to 582 s each on 16 vCPUs (AMD EPYC).", "PBEsol stresses of the perfect crystal, for its volume, in our DFT code (6 atoms): 25 s on 8 vCPUs (AMD EPYC).", "PBEsol search for lower electronic states in our DFT code, 3 runs (96 to 97 atoms): 162 to 238 s each on 16 vCPUs (AMD EPYC).", "RPBE stresses of the perfect crystal, for its volume, in our DFT code (6 atoms): 25 s on 8 vCPUs (AMD EPYC).", "RPBE search for lower electronic states in our DFT code, 3 runs (96 to 97 atoms): 229 to 244 s each on 16 vCPUs (AMD EPYC).", "r²SCAN relaxation in our DFT code, 3 runs (192 to 193 atoms): 134 to 328 s each on 16 vCPUs (AMD EPYC).", "r²SCAN residual resistivity in our DFT code, 8 runs (96 to 193 atoms): 112 to 482 s each on 16 vCPUs (AMD EPYC, Intel Xeon).", "PBEsol residual resistivity in our DFT code, 3 runs (192 to 193 atoms): 215 to 354 s each on 16 vCPUs (AMD EPYC).", "RPBE residual resistivity in our DFT code, 3 runs (192 to 193 atoms): 183 to 369 s each on 16 vCPUs (AMD EPYC).", "LAK stresses of the perfect crystal, for its volume, in our DFT code (6 atoms): 29 s on 8 vCPUs (AMD EPYC).", "LAK residual resistivity in our DFT code, 3 runs (192 to 193 atoms): 255 to 523 s each on 16 vCPUs (AMD EPYC).", "r²SCAN single point on the perfect supercell in our DFT code, 2 runs (96 to 192 atoms): 13 to 20 s each on 16 vCPUs (AMD EPYC).", "PBEsol single point on the perfect supercell in our DFT code (192 atoms): 22 s on 16 vCPUs (AMD EPYC).", "RPBE single point on the perfect supercell in our DFT code (192 atoms): 16 s on 16 vCPUs (AMD EPYC).", "r²SCAN stresses of the perfect crystal, for its volume, in our DFT code (6 atoms): 40 s on 8 vCPUs (AMD EPYC)."]}